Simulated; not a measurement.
{"formula": "Cu3Au", "space_group": "Pm-3m", "property": "pair of antisites", "of": {"defect": "Au and Cu on each other's sites", "charge": 0}, "method": {"name": "r²SCAN supercell, relaxed in a fixed cell", "program": "dft", "known_error": "It wasn't checked against measurement; in seven tests a larger cell changed it by up to 0.34 eV, and may change it by more where the two atoms aren't neighbours or leave their sites."}, "notes": ["Two nearby atoms of unlike elements, from among Au and Cu, were exchanged in a supercell of 64 atoms that repeats every 10.6 Å, and all atoms were relaxed in the fixed cell.", "The values leave out spin–orbit coupling."], "structure": {"cell": {"a": 3.734}, "sites": [["Cu", "3c", 0, 0.5, 0.5], ["Au", "1a", 0, 0, 0]], "relaxed_in": "r²SCAN", "starting_structure": "a measured one from the Crystallography Open Database"}, "values": {"energy_to_exchange_two_nearby_atoms_eV": 0.36}, "ground_state": {"method": "r²SCAN", "program": "dft", "energy_above_hull_meV_per_atom": 0, "magnetic_order": "none"}, "notes_on_the_results": {"notes": ["The pair is Au–Cu (2.64 Å), whose exchange takes 0.36 eV.", "The mean distance to the atoms that were nearest to each site goes from 2.64 to 2.59 Å with Cu on Au's site and from 2.64 to 2.69 Å with Au on Cu's site.", "A learned potential (PET-OMat) gave DFT its first guess, and found no other low minimum by pushing the atoms around this pair, leaving aside any in which it goes back."]}, "run_times": {"this_property": ["The learned potential PET-OMat, relaxations of a supercell with an antisite pair (64 atoms, 1 defect position): 24 s on 16 vCPUs (AMD EPYC).", "r²SCAN relaxation in a fixed cell, 2 runs (64 atoms, 3×3×3 k-mesh): 4.4 min (3 steps) and 14 min (4 steps) on 16 vCPUs (AMD EPYC).", "r²SCAN single point, 3 runs (64 atoms): from 5.0 min (3×3×3 k-mesh, spin-polarised) to 33 min (6×6×6 k-mesh) on 16 vCPUs (AMD EPYC), summing to 51 min.", "r²SCAN single point, 2 runs (4 atoms): 3 s (432 k-points) and 10 s (3,456 k-points) on 4 vCPUs (Intel Xeon).", "Together these used 19 vCPU-hours.", "Its runs, timed or not, include those on the perfect crystal."]}}